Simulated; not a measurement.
{"material": "amorphous As₃₇Sb₈Se₅₅", "family": "chalcogenide glasses", "design": {"Ge": 0, "As": 37, "Sb": 8, "Si": 0, "Ga": 0, "chalcogens": {"Se": 100}}, "nominal_atomic_percent": {"As": 37, "Sb": 8, "Se": 55.0}, "method": "One small cell of this glass, which a learned potential quenched from the melt. r²SCAN-D3 in the DFT code relaxed the atoms without spin, in a cell whose volume the potential had set, and HSE06 was run on the result. A gap lies between a cell's highest filled and lowest empty levels at Γ. The gap without tail states leaves about four orbitals per hundred atoms out of each band. The formation energy is from the elements' crystals, with no correction. The quench is many orders of magnitude faster than any real melt's, and the glass has no hydrogen or pores, so a deposited film may be denser or lighter. This composition may crystallise or unmix when it is really melted. In tests r²SCAN-D3 lowered the potential's resting cells by 20 to 75 meV/atom, so the potential's structures are approximate. No glass with Sb and without Ge was compared with measurements. In such selenides this potential has given Sb four Se at 2.72 Å, where measured Ge–Ga–Sb–Se glasses have three at 2.58 Å, so this network may be its artefact.", "check_against_measurements": "None of these values has been checked against measurements.", "atoms_in_the_cell": {"As": 30, "Sb": 6, "Se": 44}, "shows_crystalline_order": false, "formation_energy_ev_per_atom": -0.034, "r2scan_gap_ev": 1.191, "r2scan_gap_without_tail_states_ev": 1.489, "hse06_gap_ev": 1.575, "hse06_gap_without_tail_states_ev": 1.944, "relaxation": {"converged": true, "steps": 38, "energy_change_ev": -3.361, "largest_force_left_ev_per_angstrom": 0.053}, "structure_from_the_learned_potential": {"cubic_cell_side_angstrom": 13.44, "positions_angstrom": {"As": [[5.058, 11.889, 3.1], [11.534, 3.678, 4.385], [2.914, 5.741, 3.206], [7.96, 1.339, 2.435], [13.183, 9.982, 2.52], [8.523, 10.713, 2.051], [4.778, 9.873, 1.588], [3.302, 0.525, 11.261], [12.624, 12.347, 11.2], [12.116, 6.48, 2.754], [0.496, 3.291, 12.649], [13.031, 7.143, 0.272], [9.43, 7.599, 9.169], [4.55, 3.562, 1.175], [1.283, 8.347, 5.205], [3.352, 8.481, 6.748], [3.075, 0.486, 6.211], [11.608, 1.151, 10.776], [11.787, 6.739, 9.08], [1.466, 1.086, 9.673], [1.28, 2.693, 2.808], [7.155, 9.001, 12.386], [4.993, 12.309, 8.81], [5.11, 6.629, 3.938], [5.989, 6.555, 10.13], [9.977, 7.469, 1.953], [6.991, 8.839, 1.445], [10.195, 12.959, 4.537], [4.522, 10.535, 10.514], [10.83, 0.881, 7.471]], "Sb": [[2.266, 12.565, 1.314], [5.46, 3.179, 11.159], [7.087, 4.554, 1.517], [0.697, 9.616, 8.804], [9.568, 3.884, 9.245], [5.547, 2.868, 7.112]], "Se": [[10.397, 11.573, 11.866], [6.23, 11.214, 12.084], [3.465, 5.691, 0.879], [5.004, 0.128, 1.462], [1.251, 8.612, 1.177], [3.672, 3.396, 3.507], [11.086, 8.562, 0.092], [11.17, 5.215, 10.82], [9.684, 9.343, 7.508], [0.458, 3.597, 4.872], [12.579, 11.954, 8.869], [11.587, 4.269, 2.005], [12.244, 0.084, 5.685], [3.035, 11.857, 7.498], [8.874, 0.907, 6.027], [7.303, 11.585, 3.919], [2.636, 11.667, 11.567], [9.441, 0.157, 11.173], [4.281, 8.862, 3.717], [7.675, 3.386, 3.732], [12.874, 8.687, 6.697], [2.105, 1.381, 13.212], [8.048, 2.485, 0.313], [10.358, 0.938, 2.591], [5.429, 0.687, 5.715], [5.116, 7.723, 12.07], [11.938, 1.97, 13.005], [11.505, 3.192, 7.557], [11.182, 5.957, 5.047], [12.612, 8.422, 10.543], [2.48, 7.555, 8.759], [13.097, 11.871, 1.055], [9.856, 9.299, 3.505], [4.209, 4.976, 9.756], [3.019, 2.188, 7.95], [6.348, 10.777, 7.506], [6.695, 1.91, 9.225], [8.404, 11.011, 8.582], [8.693, 5.836, 7.741], [1.042, 3.333, 10.325], [4.488, 6.382, 6.248], [1.429, 0.405, 3.462], [7.335, 5.024, 11.444], [1.298, 10.617, 4.3]]}}, "structure_relaxed_by_dft": {"cubic_cell_side_angstrom": 13.44, "positions_angstrom": {"As": [[5.262, 11.752, 3.321], [11.668, 3.763, 4.569], [3.349, 6.034, 3.211], [8.269, 1.609, 2.784], [13.398, 9.776, 1.773], [8.774, 10.786, 1.851], [5.142, 9.441, 2.197], [2.346, 0.119, 10.669], [11.135, 12.096, 11.034], [12.473, 6.544, 2.913], [0.682, 3.037, 12.793], [13.133, 7.371, 12.43], [9.361, 7.625, 8.74], [4.967, 3.432, 1.706], [1.015, 8.494, 4.964], [3.114, 8.635, 6.441], [3.291, 0.695, 6.161], [11.548, 1.141, 10.865], [11.806, 7.003, 8.765], [0.279, 1.109, 9.676], [1.381, 3.15, 2.802], [6.931, 9.328, 12.158], [4.646, 11.74, 9.024], [5.447, 6.396, 4.516], [6.369, 6.12, 10.28], [10.326, 7.385, 1.967], [7.306, 8.899, 1.152], [10.512, 12.862, 4.743], [3.718, 10.173, 10.734], [11.233, 1.047, 7.539]], "Sb": [[2.222, 12.763, 1.183], [6.497, 2.406, 11.573], [7.22, 4.845, 2.39], [0.445, 10.323, 8.519], [9.722, 3.858, 9.106], [5.495, 3.134, 7.745]], "Se": [[8.702, 12.327, 11.178], [5.254, 11.075, 12.39], [3.8, 5.397, 0.912], [5.035, 0.001, 1.718], [1.415, 8.539, 0.106], [3.767, 3.671, 3.871], [11.039, 8.279, 13.262], [11.132, 5.502, 10.525], [8.936, 9.033, 6.815], [0.652, 3.674, 5.002], [11.298, 11.594, 8.714], [12.019, 4.329, 2.058], [12.593, 0.183, 5.786], [2.907, 11.916, 7.349], [9.154, 0.633, 6.321], [7.627, 11.601, 3.832], [1.715, 11.421, 11.496], [8.54, 0.852, 12.509], [6.022, 8.703, 4.338], [8.067, 3.458, 4.4], [12.767, 9.537, 6.285], [2.565, 1.353, 12.848], [8.644, 3.16, 0.957], [10.579, 0.964, 2.862], [5.592, 0.945, 5.919], [5.455, 7.395, 12.128], [12.203, 1.701, 13.111], [11.77, 3.461, 7.352], [11.354, 6.12, 5.023], [12.372, 8.777, 10.391], [2.089, 8.133, 8.509], [12.984, 11.891, 0.905], [10.306, 9.443, 3.225], [4.577, 4.567, 10.124], [3.025, 2.356, 7.883], [5.863, 9.731, 8.47], [6.808, 1.437, 9.203], [8.026, 10.717, 8.133], [8.643, 5.649, 7.556], [0.865, 3.29, 10.446], [3.815, 6.302, 6.324], [1.24, 0.799, 3.105], [7.937, 4.613, 11.494], [1.734, 10.248, 3.42]]}}, "run_times": ["a learned potential's quench at 0.5 K/ps in LAMMPS, 4 melts to a run, 4 runs (400 atoms): 5,616 to 9,274 s each on 4 vCPUs (AMD EPYC).", "a learned potential's quench of 6 small cells in LAMMPS (80 atoms): 416 s on 4 vCPUs (AMD EPYC).", "r²SCAN-D3 relaxation, 6 runs (80 atoms): 171 to 409 s each on 16 vCPUs (AMD EPYC, Intel Xeon).", "r²SCAN-D3 single point, 6 runs (80 atoms): 10 to 17 s each on 16 vCPUs (AMD EPYC, Intel Xeon).", "HSE06 single point, 6 runs (80 atoms): 27 to 51 s each on 16 vCPUs (AMD EPYC, Intel Xeon)."]}